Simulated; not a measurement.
{"formula": "Fr2Sr2BiSb", "space_group": "P4mm", "property": "spin–orbit splittings at the band edges", "method": {"name": "r²SCAN with spin–orbit coupling", "program": "dft", "known_error": "In our tests on 11 semiconductors with no atom heavier than tellurium, r²SCAN's split-off energies were typically 5% under the measured ones (in Carrier and Wei, arXiv:cond-mat/0403409), while its gaps are usually too narrow, and its spin splittings have had only one test against measurement (Sakano et al., arXiv:1205.3005)."}, "notes": ["The bands, and so the gap, were made self-consistent with spin–orbit coupling, with no atom moved.", "Coordinates of k are in the reciprocal axes of the conventional cell.", "The remaining notes are on the crystal's structure and ground state.", "Nearly all the compounds of Fr from which the hull is built are copies of like elements' compounds, so a missing competing phase is likelier than usual.", "Without spin–orbit coupling, the gap in r²SCAN+rVV10 of a compound of Pb, Bi or Po can be far wider than the real one, as it is in PbTe and Bi₂Te₃.", "With spin–orbit coupling a gap in r²SCAN+rVV10 is usually too narrow, so it needn't be nearer the real one than the gap without."], "structure": {"cell": {"a": 5.721, "c": 8.979}, "sites": [["Fr", "1a", 0, 0, 0], ["Fr", "1b", 0.5, 0.5, 0.26], ["Sr", "2c", 0.5, 0, 0.6347], ["Bi", "1a", 0, 0, 0.4354], ["Sb", "1b", 0.5, 0.5, 0.8233]], "relaxed_in": "r²SCAN+rVV10", "starting_structure": "a guess, made by putting other elements into another crystal's structure, with its cell estimated from like compounds, by learned potentials and a fit to DFT's volumes"}, "values": {"r²SCAN_gap_without_the_coupling_eV": 1.22, "r²SCAN_gap_with_the_coupling_eV": 0.93, "valence_top_at": "near k = (0.5, 0.43, 0)", "conduction_bottom_at": "Γ", "valence_spin_splitting_meV": 63, "valence_spin_splitting_coefficient_α_eV_Å": 0.4, "conduction_spin_splitting_meV": 0, "conduction_spin_splitting_coefficient_α_eV_Å": "under 0.05"}, "ground_state": {"method": "r²SCAN+rVV10", "program": "dft", "energy_above_hull_meV_per_atom": 1, "magnetic_order": "none"}, "notes_on_the_results": {"notes": ["Without the coupling, neither edge is a threefold level that lies clear of the other bands, so no split-off energy is given.", "Spins at the valence edge: the band's two branches lie 63 meV apart. The edge lies 0.080 Å⁻¹ from M, where time reversal makes them meet, and 16 meV higher than the band there. Near M they part by 2αk, with a linear coefficient α of 0.40 eV Å across [0 0 1] and next to nothing along it. The spins circle round the point at right angles to k, in Rashba's pattern. Their component along any one axis makes up at most 50% of their squared length, with each direction of k weighted by its splitting squared. Rashba's pattern makes up 100% of the spins' squared length, with the same weights.", "Spins at the conduction edge: the band's two branches lie within 1 meV of each other. Near Γ they have no splitting that is linear in k, or one with a coefficient under 0.05 eV Å. The fit gives about 0.045, which is too small to be resolved here."]}, "run_times": {"this_property": ["r²SCAN single point, 2 runs (6 atoms): 9 s (36 k-points) and 20 s (150 k-points) on 4 vCPUs (Intel Xeon).", "r²SCAN single point with band energies, 2 runs (6 atoms, 36 k-points): 21 s (bands at 22 k-points) and 57 s (bands at 65 k-points) on 4 vCPUs (Intel Xeon).", "r²SCAN+SOC single point with band energies (6 atoms, 36 k-points, with a search for the band edges over many further k-points): 2.1 min on 16 vCPUs (Intel Xeon).", "Together these used 41 vCPU-minutes."]}}